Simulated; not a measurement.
{"formula": "RbBaF6", "space_group": "Pm-3", "property": "band gap", "method": {"name": "HSE06, without phonons or spin–orbit coupling", "program": "dft", "known_error": "We have no test on such magnets, and in our tests on 44 magnetic insulators of 3d metals HSE06 missed the measured gap by 0.7 eV on average."}, "notes": ["Whether the gap is direct is judged in the zone of the magnetic cell, which is twice as large as the crystal's primitive cell and folds its bands.", "The remaining notes are on the crystal's structure and ground state.", "r²SCAN can choose the wrong magnetic order, or give one to a crystal that really has none."], "structure": {"cell": {"a": 5.133}, "sites": [["Rb", "1a", 0, 0, 0], ["Ba", "1b", 0.5, 0.5, 0.5], ["F", "6f", 0.3087, 0, 0.5]], "relaxed_in": "r²SCAN", "starting_structure": "a calculated one from the Alexandria database"}, "values": {"band_gap_eV": 4.41, "gap_type": "direct", "least_direct_gap_eV": 4.41, "sizes_of_the_largest_moments_within_atomic_spheres_μB": {"F": 0.48}}, "ground_state": {"method": "r²SCAN", "program": "dft", "energy_above_hull_meV_per_atom": 0, "band_gap_eV": 2.41, "magnetic_order": "antiferromagnetic"}, "run_times": {"this_property": ["HSE06 single point with band energies (16 atoms, 3×3×3 k-mesh, bands at 3 k-points, spin-polarised): 23 s on 16 vCPUs (AMD EPYC)."]}}